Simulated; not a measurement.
{"formula": "Sr7Zr(BO3)6", "space_group": "R-3", "property": "large polarons", "method": {"name": "r²SCAN, by Fröhlich's model and Feynman's solution of it, from the band masses, the Born charges and the vibrations at Γ", "program": "dft", "known_error": "In our tests on six simple semiconductors and halides, the electrons' coupling lay within 20% of the value that follows from measurements in five (listed by Devreese, arXiv:cond-mat/0004497) and was half of it in CuCl (whose measured phonon we took from memory), and holes, edges of d or f bands and compounds of Pb, Bi or Po weren't tested."}, "notes": ["Masses are in electron masses, at the polar phonons' energy from each band edge, and α is the Fröhlich coupling. The model leaves out short-range forces, which can trap a carrier whatever its α.", "Here k is in the reciprocal vectors of the cell that is given.", "The remaining notes are on the crystal's structure and ground state.", "The gap in r²SCAN is typically 20 to 30% too narrow, by our tests."], "values": {"electron_frohlich_coupling": 5.11, "electron_polaron_binding_meV": 301, "electron_polaron_mass_m_e": 8.4, "hole_frohlich_coupling": 12.3, "hole_polaron_binding_meV": null, "hole_polaron_mass_m_e": null, "mean_longitudinal_polar_phonon_meV": 54}, "structure": {"cell": {"a": 12.511, "c": 9.448}, "sites": [["Sr", "3a", 0, 0, 0], ["Sr", "18f", 0.0415, 0.4618, 0.3177], ["Zr", "3b", 0, 0, 0.5], ["B", "18f", 0.055, 0.1997, 0.2426], ["O", "18f", 0.0093, 0.7441, 0.7973], ["O", "18f", 0.0423, 0.1575, 0.3837], ["O", "18f", 0.0501, 0.8678, 0.1564]], "relaxed_in": "r²SCAN", "starting_structure": "a calculated one from the Materials Cloud three-dimensional crystals database, as copied in the data set Massive Atomic Diversity"}, "ground_state": {"method": "r²SCAN", "program": "dft", "energy_above_hull_meV_per_atom": 0, "magnetic_order": "none"}, "notes_on_the_results": {"notes": ["ε∞ is 3.00 and ε₀ is 10.8, and 1/ε∞ − 1/ε₀, as a mean over directions, is 0.241. The longitudinal polar modes that screen most lie between 26 and 169 meV. One mean stands for them only roughly.", "Electrons, at Γ: the conductivity mass is 2.0, and α uses ⟨√m⟩² = 1.6. Summed over the polar modes, α is 5.11, and with a mean phonon of 55 meV the length √(ħ/2mω) is 6.6 Å. The polaron is bound by 301 meV, and its mass is 8.4.", "Holes, at a point near k = (0.04, 0.54, 0.18): the conductivity mass is 8.7, and α uses ⟨√m⟩² = 9.3. Summed over the polar modes, α is 12.34, and with a mean phonon of 54 meV the length √(ħ/2mω) is 2.7 Å. The polaron is bound by 1030 meV, and its mass is 3500. With the band's anisotropy, the coupling adds to the polaron's mass, to first order, as α = 14.68 would in a round band. By direction and band, the masses run from about 2.8 to 32 or more, so one mass stands for them only roughly. The polaron's binding and mass count as no value, since so strongly coupled a carrier may well trap itself and hop, which a large polaron's model doesn't describe. At Γ the valence bands are within 0.05 eV of this edge, so these carriers' values are rough.", "Each band within 0.12 eV of an edge is calculated out to 0.4 Å⁻¹ from it, and interpolated smoothly between the calculated directions. The conductivity mass is from the carriers' mean squared speed in those bands, by Boltzmann's weights. Their kT is set to two fifths of the phonons' energy, so that a parabolic band's current would be carried at that energy.", "For the coupling and the range of masses, a band is taken as a parabola in each direction, which understates α and the polaron's mass where it flattens further out. Where it doesn't reach the phonons' energy, the parabola is fitted where it comes nearest to that, and is rough. In the coupling, a split-off band counts by its Boltzmann factor at 300 K, or is left out if it's over 0.04 eV away and flat in some direction. A polaron's mass is the conductivity mass times the factor that Feynman's whole solution gives for the ellipsoid that best fits its band."]}, "run_times": {"this_property": ["r²SCAN DFPT Γ-point phonons, permittivity and Born charges with their ground state (32 atoms, 3×3×3 k-mesh, further k-points of its own for the field's response): 60 s on 16 vCPUs (AMD EPYC).", "r²SCAN single point with band energies, 2 runs (32 atoms, 3×3×3 k-mesh): 17 s (bands at 77 k-points) and 42 s (bands at 393 k-points) on 16 vCPUs (AMD EPYC).", "r²SCAN single point with band energies (32 atoms, 3×3×3 k-mesh, bands at 1 k-point): 8 s on 4 vCPUs (AMD EPYC).", "Together these used 32 vCPU-minutes."]}}